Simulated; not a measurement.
{"formula": "K2MgHfTe4", "space_group": "P2/m", "property": "orbital make-up of the electronic states", "method": {"name": "r²SCAN+rVV10, with Löwdin's projections of the states", "program": "our DFT code", "known_error": "In our tests on 61 crystals, our DFT code and VASP agreed within 0.05 eV on a centre and 1 point on a share nine times in ten, but another choice of orbitals often changes a share by 10 to 60% of itself, and typically moves a centre by 0.1 eV, or by 0.3 for an early metal's d and 0.7 for a metal's p."}, "notes": ["Our DFT code projects the states on free atoms' orbitals, made orthogonal by Löwdin's method, and our own script averages over energy, so counts and shares are approximate.", "A shell's centre is the mean energy of the middle 80% of its filled states, over all its element's atoms, and its marks are the means around their 10% and 90% points. Its count includes its share of the bonds, so a formally empty shell has one too.", "Energies are from the valence-band top, and states are counted down to −17 eV. A shell may have gaps between its marks, so its centre is a mean and needn't be a level. Weight in a distant band can pull a mark far out, and the centre too.", "The shares of the highest filled and the lowest empty state are means over any states that are degenerate with them. Those within 0.3 eV can differ, since a flatter band nearby can outweigh that state.", "The rest of the states lies in shells that aren't named, such as most elements' outer s, or in no orbital, as between the atoms. Most metals' empty p shells aren't projected on, so their neighbours' counts and shares take in part of that weight.", "These states are calculated without spin–orbit coupling, which would split Hf 5d and Te 5p.", "The remaining notes are on the crystal's structure and ground state.", "Without spin–orbit coupling, a narrow gap in r²SCAN+rVV10 of a compound of Sb, Te, Hg or Tl can be too wide as well as too narrow.", "With spin–orbit coupling a gap in r²SCAN+rVV10 is usually too narrow, so it needn't be nearer the real one than the gap without."], "structure": {"cell": {"a": 7.467, "b": 4.255, "c": 8.416, "beta": 107.1}, "sites": [["K", "1a", 0, 0, 0], ["K", "1e", 0.5, 0.5, 0], ["Mg", "1f", 0, 0.5, 0.5], ["Hf", "1g", 0.5, 0, 0.5], ["Te", "2m", 0.2396, 0, 0.6964], ["Te", "2n", 0.2747, 0.5, 0.2983]], "relaxed_in": "r²SCAN+rVV10", "starting_structure": "a calculated one from the Alexandria database"}, "values": {"filled_shells": {"K 3p": {"electrons_per_atom": 6.0, "centre_eV": -14.19, "lower_mark_eV": -14.5, "upper_mark_eV": -13.9}, "Hf 5d": {"electrons_per_atom": 2.6, "centre_eV": null, "lower_mark_eV": null, "upper_mark_eV": -1.3}, "Te 5s": {"electrons_per_atom": 1.8, "centre_eV": -10.52, "lower_mark_eV": -11.2, "upper_mark_eV": -9.1}, "Te 5p": {"electrons_per_atom": 4.9, "centre_eV": -2.07, "lower_mark_eV": -3.7, "upper_mark_eV": -0.7}}, "shares_within_0.3_eV_of_the_valence_band_top_percent": {"Te 5p": 95, "Hf 5d": 2, "the rest": 3}, "shares_within_0.3_eV_of_the_conduction_band_bottom_percent": {"Hf 5d": 79, "Te 5p": 9, "Te 5s": 1, "the rest": 11}, "shares_of_the_highest_filled_state_percent": {"Te 5p": 98, "the rest": 2}, "shares_of_the_lowest_empty_state_percent": {"Hf 5d": 82, "Te 5p": 4, "Te 5s": 1, "the rest": 13}}, "ground_state": {"method": "r²SCAN+rVV10", "program": "our DFT code", "energy_above_hull_meV_per_atom": 4, "magnetic_order": "none"}, "notes_on_the_results": {"notes": ["Part of Hf 5d lies far down, among the s bands, which pull its lower mark down to −8.4 eV, and can pull its centre too, which comes out at −2.92 eV, so neither is given as a value.", "The highest energy at which K 3p holds most of the states is −13.88 eV, and the next band begins 0.45 eV above that."]}, "run_times": {"this_property": ["Our DFT code, r²SCAN+rVV10 single point with density of states (8 atoms, 112 k-points, 728-point k-mesh for the density of states): 36 s on 16 vCPUs (Intel Xeon)."]}}